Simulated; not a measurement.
{"formula": "C7H12O6", "space_group": "P2_1", "property": "orbital make-up of the electronic states", "method": {"name": "r²SCAN+rVV10, with Löwdin's projections of the states", "program": "our DFT code", "known_error": "In our tests on 61 crystals, our DFT code and VASP agreed within 0.05 eV on a centre and 1 point on a share nine times in ten, but another choice of orbitals often changes a share by 10 to 60% of itself, and typically moves a centre by 0.1 eV, or by 0.3 for an early metal's d and 0.7 for a metal's p."}, "notes": ["Our DFT code projects the states on free atoms' orbitals, made orthogonal by Löwdin's method, and our own script averages over energy, so counts and shares are approximate.", "A shell's centre is the mean energy of the middle 80% of its filled states, over all its element's atoms, and its marks are the means around their 10% and 90% points. Its count includes its share of the bonds, so a formally empty shell has one too.", "What a shell has below the lowest energy that is counted, as in the 2s bands of N, O and F, is left out, so its count can be short.", "Energies are from the valence-band top, and states are counted down to −12 eV. A shell may have gaps between its marks, so its centre is a mean and needn't be a level. Weight in a distant band can pull a mark far out, and the centre too.", "The shares of the highest filled and the lowest empty state are means over any states that are degenerate with them. Those within 0.3 eV can differ, since a flatter band nearby can outweigh that state.", "The rest of the states lies in shells that aren't named, such as most elements' outer s, or in no orbital, as between the atoms.", "The remaining notes are on the crystal's structure and ground state.", "In a crystal of molecules, the gap in r²SCAN+rVV10 was typically 35 to 45% narrower than by G₀W₀ in our tests."], "values": {"filled_shells": {"C 2p": {"electrons_per_atom": 2.5, "centre_eV": -5.16, "lower_mark_eV": -9.0, "upper_mark_eV": -1.7}, "H 1s": {"electrons_per_atom": 0.6, "centre_eV": -5.28, "lower_mark_eV": -9.9, "upper_mark_eV": -1.9}, "O 2p": {"electrons_per_atom": 4.7, "centre_eV": -3.79, "lower_mark_eV": -8.3, "upper_mark_eV": -0.7}}, "shares_within_0.3_eV_of_the_valence_band_top_percent": {"O 2p": 68, "C 2p": 26, "H 1s": 4, "the rest": 3}, "shares_within_0.3_eV_of_the_conduction_band_bottom_percent": {"C 2p": 52, "O 2p": 38, "H 1s": 2, "the rest": 8}, "shares_of_the_highest_filled_state_percent": {"O 2p": 69, "C 2p": 24, "H 1s": 4, "the rest": 3}, "shares_of_the_lowest_empty_state_percent": {"C 2p": 51, "O 2p": 37, "H 1s": 3, "the rest": 9}}, "structure": {"cell": {"a": 6.039, "b": 7.452, "c": 9.087, "beta": 98.45}, "sites": [["C", "2a", 0.1002, 0, 0.2246], ["C", "2a", 0.0994, 0.2322, 0.749], ["C", "2a", 0.1141, 0.7423, 0.3648], ["C", "2a", 0.1319, 0.1979, 0.2594], ["C", "2a", 0.1401, 0.4305, 0.7831], ["C", "2a", 0.2908, 0.1321, 0.6985], ["C", "2a", 0.3731, 0.2585, 0.2685], ["H", "2a", 0.0077, 0.2468, 0.0496], ["H", "2a", 0.0128, 0.0209, 0.8624], ["H", "2a", 0.0734, 0.2267, 0.3653], ["H", "2a", 0.1677, 0.9675, 0.1224], ["H", "2a", 0.2136, 0.4905, 0.6913], ["H", "2a", 0.2435, -0.0064, 0.6706], ["H", "2a", 0.3448, 0.196, 0.6017], ["H", "2a", 0.3753, 0.5638, 0.9063], ["H", "2a", 0.3807, 0.4011, 0.2971], ["H", "2a", 0.3872, 0.3082, 0.055], ["H", "2a", 0.4317, 0.1319, 0.789], ["H", "2a", 0.4796, 0.1859, 0.3564], ["O", "2a", 0.0097, 0.7958, 0.8523], ["O", "2a", 0.0293, 0.1523, 0.8774], ["O", "2a", 0.1877, 0.6309, 0.4553], ["O", "2a", 0.2247, 0.8956, 0.345], ["O", "2a", 0.2772, 0.4603, 0.9196], ["O", "2a", 0.4589, 0.2275, 0.1332]], "relaxed_in": "r²SCAN+rVV10", "starting_structure": "a measured one from the Crystallography Open Database"}, "ground_state": {"method": "r²SCAN+rVV10", "program": "our DFT code", "energy_above_hull_meV_per_atom": 201, "magnetic_order": "none"}, "notes_on_the_results": {"notes": ["The remaining notes are on the crystal's structure and ground state.", "Its volume ends 5% smaller than in the measured structure from which it began. The calculation leaves out thermal and zero-point expansion."]}, "run_times": {"this_property": ["Our DFT code, r²SCAN+rVV10 single point with density of states (50 atoms, 60 k-points, 560-point k-mesh for the density of states): 2.7 min on 16 vCPUs (AMD EPYC)."]}}